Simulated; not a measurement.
{"formula": "La3Pd3Sb4", "space_group": "I-43d", "property": "relaxed structure and formation energy", "method": {"name": "r²SCAN+rVV10", "program": "dft"}, "notes": ["A learned potential took the relaxation's first steps, and DFT finished it. No distortion of lower symmetry was looked for, except any that an order of spins or orbitals brings, so the crystal may be unstable against one.", "The values with spin–orbit coupling rest on a further run, with no atom moved. All the others leave it out.", "The hull is built from a list of measured and predicted phases of these elements, in the same method. Most of those were relaxed by a learned potential and then loosely by DFT, which in a few left the potential's cell as it was.", "In our tests the cohesive energies of 22 transition metals missed by 0.4 eV per atom on average, and a compound carries its elements' errors in proportion.", "The states at the Fermi level are averaged over about 0.1 eV.", "The formation energy is relative to double hcp La, fcc Pd (ferromagnetic in r²SCAN+rVV10, unlike the real metal; the moments lower that metal by about 10 meV per Pd atom) and rhombohedral Sb.", "Our list of phases has no other structure of this formula, so none was compared."], "structure": {"cell": {"a": 9.995}, "sites": [["La", "12a", 0.375, 0, 0.25], ["Pd", "12b", 0.875, 0, 0.25], ["Sb", "16c", 0.0806, 0.0806, 0.0806]], "relaxed_in": "r²SCAN+rVV10", "before_relaxation": {"source": "a calculated one from the Alexandria database", "space_group": "I-43d", "cell": {"a": 10.059}, "sites": [["La", "12a", 0.375, 0, 0.25], ["Pd", "12b", 0.875, 0, 0.25], ["Sb", "16c", 0.0813, 0.0813, 0.0813]]}}, "values": {"formation_energy_eV_per_atom": -1.128, "energy_above_hull_meV_per_atom": 36, "cohesive_energy_eV_per_atom": 4.85, "band_gap_eV": 0.0, "states_at_fermi_level_per_eV_per_atom": 0.72, "unenhanced_sommerfeld_coefficient_mJ_per_K2_per_mol_of_atoms": 1.71, "density_g_per_cm3": 8.14, "volume_Å3_per_atom": 24.96, "magnetic_order": "none", "formation_energy_with_spin_orbit_eV_per_atom": -1.129, "band_gap_with_spin_orbit_eV": 0.0, "states_at_fermi_level_with_spin_orbit_per_eV_per_atom": 0.72, "dimensions_of_bonding": 3, "is_polar": false, "nearest_neighbours_Å": {"Pd–Sb": 2.78, "La–Pd": 3.06}, "neighbours": {"La": "4 Pd at 3.06 Å and 8 Sb (4 at 3.43 and 4 at 3.49 Å)", "Pd": "4 Sb at 2.78 Å and 4 La at 3.06 Å", "Sb": "3 Pd at 2.78 Å and 6 La (3 at 3.43 and 3 at 3.49 Å)"}, "shortest_distances_of_other_pairs_Å": {"Sb–Sb": 3.75}, "lowest_mixture_of_other_formulas": [{"formula": "LaPd2Sb2", "space_group": "P4/nmm", "share_of_atoms": 0.5, "formation_energy_eV_per_atom": -0.96, "structure_is_from": "the Materials Project"}, {"formula": "LaPdSb", "space_group": "P6_3/mmc", "share_of_atoms": 0.3, "formation_energy_eV_per_atom": -1.263, "structure_is_from": "the Materials Project"}, {"formula": "LaSb", "space_group": "Fm-3m", "share_of_atoms": 0.2, "formation_energy_eV_per_atom": -1.52, "structure_is_from": "the Materials Project"}], "energy_above_that_mixture_meV_per_atom": 36}, "notes_on_the_results": {"notes": ["The relaxed crystal is itself among the listed phases, one from Alexandria.", "No lower state came from starting with parallel or opposed spins."], "on_the_method": {"known_error": "On compounds with a large volume per atom in our tests, it missed measured formation enthalpies by 0.06 eV per atom and volumes by 1.7% on average. Its competing phases and elements may have used any of our builds. Put on one zero, their energies agreed within 0.13 meV per atom in nine of ten, but about one magnetic run in fifty ended in another state."}}, "run_times": {"relaxation_and_ground_state": ["The learned potential PET-MAD, first guess at the structure, which DFT may not use (20 atoms): 11 s on 4 vCPUs (AMD EPYC).", "r²SCAN+rVV10 single point, 14 runs: from 16 s (20 atoms, 4×4×4 k-mesh, light settings) to 2.2 min (40 atoms, 32 k-points, spin-polarised, light settings) on 4 vCPUs, summing to 12 min.", "r²SCAN+rVV10 single point (40 atoms, 32 k-points, spin-polarised, light settings): 5 s on one H100 GPU.", "r²SCAN+rVV10 relaxation (20 atoms, 5×5×5 k-mesh, 4 steps): 56 s on 4 vCPUs (Intel Xeon Platinum 8375C).", "r²SCAN+rVV10 single point with band energies, 2 runs (20 atoms, 5×5×5 k-mesh, bands at 29 k-points): 92 s to 2.0 min each on 4 vCPUs (Intel Xeon).", "r²SCAN+rVV10 single point with density of states (20 atoms, 32 k-points, 256-point k-mesh for the density of states): 62 s on 4 vCPUs (Intel Xeon Platinum 8488C).", "r²SCAN+rVV10+SOC single point with density of states (20 atoms, 32 k-points, 256-point k-mesh for the density of states): 3.9 min on 4 vCPUs (Intel Xeon 6975P-C).", "Together these used 86 vCPU-minutes and 5 s of an H100."]}}